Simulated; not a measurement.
{"formula": "ScTiNi", "space_group": "Pnma", "property": "optical response and colour of a metal", "method": {"name": "r²SCAN", "program": "dft", "known_error": "In our tests on 21 metals, its reflectance near 633 nm missed the measured one by 4 percentage points in the median, but by 19 to 28 in copper, TiN and AuAl₂, and in an earlier test by 38 in VN."}, "notes": ["The spectrum is that of independent particles, without local fields or spin–orbit coupling. The free electrons' damping isn't calculated, but taken as 0.1 eV. The transitions between bands are smeared by 0.1 eV, and their lifetimes, which would smooth peaks and dips, are left out.", "A reflectance is a flat surface's at normal incidence, and the colour is that of its mirror reflection in daylight. They and ε are means over polarisations. The film is free-standing and has that mean ε, and the sunlight is AM1.5G. The sphere is far smaller than the wavelength, and a value for a range is a mean over photon energy. The dip is the lowest clear local minimum from 390 to 750 nm, and its place is only rough.", "The lowest plasmon is taken as the first energy at which ε₁ rises through zero with an ε₂ under 2, or under 5 if that zero is sharp. The strongest peak of energy loss can lie far higher. Over 8 eV ε₁ often grazes zero, so the plasmon can be many eV wide, and another zero could have counted. Its energy hasn't been tested against measurement."], "caution": "The crystal's structure or ground state is in some doubt; see the notes after the results.", "values": {"unscreened_plasma_energy_of_free_electrons_eV": 2.32, "least_unscreened_plasma_energy_over_polarisations_eV": 1.98, "polarisation_of_plasmon_and_onset": "along a", "lowest_plasmon_eV": 13.57, "interband_onset_eV": null, "reflectance_percent": {"450 nm": 46, "550 nm": 47, "633 nm": 48, "650 nm": 49}, "permittivity_at_633_nm": {"ε1": 3.1, "ε2": 17}, "dip_in_reflectance": {"wavelength_nm": 440, "reflectance_percent": 45}, "interband_ε2": {"0.5 eV": 42, "0.75 eV": 31, "1 eV": 30, "1.25 eV": 31, "1.5 eV": 26, "2 eV": 17, "3 eV": 17, "5 eV": 6.6}, "colour_CIELAB": {"L*": 75, "a*": 0, "b*": 1, "C*": 1}, "sunlight_absorbed_by_an_opaque_piece_percent": 47, "daylight_through_a_10_nm_film_percent": 26, "width_of_hyperbolic_range_eV": 0.0, "absorption_of_a_small_sphere_in_water_um2_per_um3": {"400 to 700 nm": 13, "700 to 1350 nm": 4.9}, "mean_interband_ε2_from_800_to_2500_nm": 31}, "structure": {"cell": {"a": 6.275, "b": 4.335, "c": 7.378}, "sites": [["Sc", "4c", 0.0196, 0.25, 0.1786], ["Ti", "4c", 0.1429, 0.25, 0.5826], ["Ni", "4c", 0.2711, 0.25, 0.9058]], "relaxed_in": "r²SCAN", "starting_structure": "a guess, made by putting other elements into another crystal's structure, and relaxing or resizing it with learned potentials"}, "ground_state": {"method": "r²SCAN", "program": "dft", "energy_above_hull_meV_per_atom": 0, "magnetic_order": "none"}, "notes_on_the_results": {"notes": ["The free electrons' plasma energy is 2.32 eV (2.6 along a, 2.3 along b and 2.0 along c). The plasmon is given for light polarised along a, where the crystal conducts best. That polarisation's ε₁ first rises through zero at 0.47 eV, but with an ε₂ of 39 that is too damped to count as a plasmon. The lowest zero that is sharp, or has little loss, is the plasmon at 13.57 eV.", "Up to 8 eV, the mean ε₂ of the transitions between bands has a local peak of 19 at 3.2 eV. For light polarised along a, the ε₂ of the transitions between bands is already over 1 at 0.3 eV, the lowest energy that is looked at, so no onset is given. A clear window, in which it stays under 1 just above the plasmon, is looked for only where the plasmon lies under 5 eV.", "At 633 nm, by axis, ε is 1.0 + 20i along a, 6.4 + 12i along b and 2.0 + 20i along c. Depending on the polarisation, it reflects 53% along a, 40% along b and 52% along c, a contrast of 12 points by the unrounded values.", "The absorption of a small sphere of it in water has no strong, clear peak between 0.5 and 5 eV, but rises to 77 μm² per μm³ by 5 eV. The sphere's plasmon needs ε₁ near −3.5 and a small ε₂.", "From 0.3 eV, the lowest energy that is looked at, to 0.66 eV, ε₁ is negative for one polarisation and positive for another, and that is the widest of several such stretches. But to count as hyperbolic it has to be larger in size than ε₂ in both, and no such range is 0.05 eV wide. Within that stretch it comes nearest at 0.53 eV, where ε is 8.6 + 34i along a, −9.4 + 41i along b and 0.75 + 52i along c.", "The remaining notes are on the crystal's structure and ground state.", "Learned potentials relaxed some other structures of this formula and put them higher, and DFT didn't calculate them, so one may still be lower."]}, "run_times": {"this_property": ["r²SCAN single point with independent-particle optics (12 atoms, 280 k-points, 140-point k-mesh for the optics, 204 bands, k·p interpolation between the k-points): 2.1 min on 4 vCPUs (AMD EPYC)."]}}